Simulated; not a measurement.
{"formula": "PdSe8Cl2", "space_group": "Pbca", "property": "spin–orbit splittings at the band edges", "method": {"name": "r²SCAN with spin–orbit coupling", "program": "dft", "known_error": "In our tests on 11 semiconductors with no atom heavier than tellurium, r²SCAN's split-off energies were typically 5% under the measured ones (in Carrier and Wei, arXiv:cond-mat/0403409), while its gaps are usually too narrow, and its spin splittings have had only one test against measurement (Sakano et al., arXiv:1205.3005)."}, "notes": ["The bands, and so the gap, were made self-consistent with spin–orbit coupling, with no atom moved.", "The crystal has an inversion, which with time reversal keeps every level twofold, so no band's spins are split.", "Coordinates of k are in the reciprocal axes of the conventional cell.", "The remaining notes are on the crystal's structure and ground state.", "In our tests on compounds of Rh, Ir, Pd, Pt or Au with oxygen or a halogen, the gap in r²SCAN+rVV10 was typically 30 to 50% narrower than HSE06's, which may itself be too wide."], "values": {"r²SCAN_gap_without_the_coupling_eV": 1.5, "r²SCAN_gap_with_the_coupling_eV": 1.49, "valence_top_at": "near k = (0, 0.42, 0)", "conduction_bottom_at": "near k = (0, 0, 0.33)", "valence_spin_splitting_meV": 0, "valence_spin_splitting_coefficient_α_eV_Å": 0, "conduction_spin_splitting_meV": 0, "conduction_spin_splitting_coefficient_α_eV_Å": 0}, "structure": {"cell": {"a": 8.991, "b": 13.67, "c": 9.638}, "sites": [["Pd", "4a", 0, 0, 0], ["Se", "8c", 0.0881, 0.1257, 0.3802], ["Se", "8c", 0.0893, 0.2261, 0.1873], ["Se", "8c", 0.1226, 0.5267, 0.1558], ["Se", "8c", 0.2048, 0.1155, 0.0195], ["Cl", "8c", 0.1011, 0.6107, 0.6555]], "relaxed_in": "r²SCAN+rVV10", "starting_structure": "a calculated one from the Materials Project"}, "ground_state": {"method": "r²SCAN+rVV10", "program": "dft", "energy_above_hull_meV_per_atom": 0, "magnetic_order": "none"}, "notes_on_the_results": {"notes": ["Without the coupling, neither edge is a threefold level that lies clear of the other bands, so no split-off energy is given."]}, "run_times": {"this_property": ["r²SCAN single point (44 atoms, 8 k-points): 26 s on 4 vCPUs (AMD EPYC).", "r²SCAN single point (44 atoms, 36 k-points): 30 s on 16 vCPUs (AMD EPYC).", "r²SCAN single point with band energies, 5 runs (44 atoms, 8 k-points): from 23 s (bands at 5 k-points) to 2.3 min (bands at 68 k-points) on 16 vCPUs, summing to 5.9 min.", "r²SCAN+SOC single point with band energies (44 atoms, 8 k-points, with a search for the band edges over many further k-points): 57 s on 16 vCPUs (AMD EPYC).", "Together these used 2.0 vCPU-hours."]}}